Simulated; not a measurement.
{"film": "amorphous In–Ga–Zn oxide (In:Ga:Zn = 2:3:1)", "defect": "one H in an oxygen vacancy", "series": "Single H atoms in oxygen vacancies in amorphous In–Ga–Zn oxide (In:Ga:Zn = 2:3:1), from site to site", "method": "Plane-wave PAW DFT in our DFT code, at the one k-point (¼, ¼, ¼) and at the film's own fixed lattice. r²SCAN found the structures, with the middle of a smooth cutoff at 330 eV in the searches and then at 540 eV. HSE06, DD-PBE0 and HISS are single points at those structures, at 510 eV. DD-PBE0 has 1/ε∞ = 0.282 of exact exchange, by the film's calculated ε∞, and HISS is a double range-separated hybrid. An even number of electrons was relaxed without spin, and then tested for a lower magnetic state in r²SCAN, but in the hybrids only at saddles with a narrow gap. \"HSE06, relaxed\" is no single point, but has each structure converged again in HSE06. At each charge DFT relaxed starting structures about the site, and for a full shell that stayed there a learned potential proposed more. The lowest form at the site was taken, which needn't be the lowest in the cell. Where hops were searched, it then settled, step by step, into any lower minimum that it reaches with its electrons kept, either over less than 0.2 eV or, if that minimum is no hop away, by a way no higher than its lowest hop. Values are for the settled form unless they say otherwise. Only forms with the H on metal were searched, and a hydroxyl beside trapped electrons may lie lower. Further electrons count as the defect's if a metal within 4.2 Å of the H has a good share of them, so their trap may be a new bond beside it. Some starts at −1 moved metals or an O by 1 to 3 Å to make room for one, and how fast such a form arises is unknown. The learned potential followed up only the first round of those starts, and only where that gave a new or lower form. A formation energy has the Fermi level at the conduction edge, counts O from ½O₂ and H from ½H₂ at rest, and has Kumagai and Oba's correction for a charge's images. A level (q/q′) is the Fermi level at which those charges tie. Levels are counted from the same method's conduction edge in the perfect cell, with its atoms at rest, so a negative one is in the gap and a positive one in the band. That edge is at Γ, from a 2×2×2 mesh. Electrons that spread over more than a quarter of the atoms are the band's, and give no value. Atoms' shares and charges, lengths and harmonic wavenumbers are r²SCAN's. A free energy adds the ideal gas and three modes for each atom that comes or goes, and no other change in the film's vibrations or edges. To see whether the glass itself had relaxed, each full shell's form was undone, with any missing O put back in the best of up to 25 holes. A form one hop away wasn't, and may include such a gain. It's the end of one of the lowest few hops, and others may end lower. In, Ga and Zn count as bonded to O within 2.65, 2.35 and 2.5 Å, and to H within 2.45, 2.2 and 2.25. A bond to O is broken or made if it passes that by 0.15 Å on both sides. Coordinates are in Å from the O, the vacant site, the H or the middle of two H.", "film's_making": "The film is modelled by 8 cubic, periodic and stoichiometric cells of 174 atoms, with no surface and no hydrogen of their own. A learned potential cooled each from a melt, at 10 K/ps from 1,900 to 700 K, at no pressure. r²SCAN relaxed the cells to zero pressure, though a cube keeps a shear stress of about 1 GPa, and aged them: it put a vacancy (neutral, and +2) or a proton at each O, or a hydride beside each metal atom, relaxed, undid that and relaxed again, and kept any form that was over 0.04 eV lower with no O–O or metal–metal bond. A wider search can still find lower ones. A sputtered or ALD film isn't made so, and its structure may differ.", "known_errors": "At 34 sites r²SCAN's search was repeated with twice the effort and another seed. Of their 60 forms, 49 kept their energy within 0.05 eV. Seven came out lower, by up to 0.4 eV (about 30% of r²SCAN's gap), and four higher, by up to 0.75. Forms in five compositions were relaxed again in cells eight times as large, in r²SCAN at the lower cutoff and with no new search. Some bare vacancies then gave their electrons to the band, and fell by 0.4 to 1.5 eV (30% of r²SCAN's gap or more), so the small cell can hold forms that a film wouldn't. They were all three neutral ones whose filled level lay within 0.3 eV of the conduction edge, three of 13 from there to 0.7, and seven of nine at +1 within 0.6, but none of 13 deeper forms. With electrons kept at the defect, 39 levels moved by 0.05 eV (root mean square; 4% of that gap), and 81 formation energies by 0.06, but 20 others, in which more than five atoms move over 0.5 Å, by 0.18 (15%). At the same structures, 16 r²SCAN levels differed in VASP by 0.04 eV, and 40 formation energies by 0.07 (root mean squares; 3 and 5% of the gap). From each method's conduction edge, 29 levels lay on average 0.57 eV higher in r²SCAN than in the RPA with G₀W₀'s edge, and 0.40 higher in HSE06 (19 and 14% of G₀W₀'s gap). DD-PBE0's and HISS's differed from the RPA's by 2 and 5% of it (root mean squares), though their gaps are 17% wider. Those tests were made before starts that rearrange the film were added at −1. With about twice the starts, that form's energy then stayed within 0.05 eV at 11 of 16 sites, fell at two, by up to 0.7 eV (about half of r²SCAN's gap), and rose at three, by up to 0.5. In cells eight times as large, 20 forms with two electrons trapped beside one H were relaxed again too. Five of the nine whose filled level lay over r²SCAN's conduction edge or within 0.3 eV of it gave them to the band, but none of 11 deeper ones. With their electrons kept, their levels moved by 0.05 eV (root mean square; 3% of r²SCAN's gap). ", "lab_check": "We found no measured thermodynamic level or formation energy of this defect in an amorphous film, so those and their trends with composition are unchecked. In crystalline ZnO, r²SCAN makes H on an O site a shallow donor, as is observed. Five of hydrogen's harmonic wavenumbers in crystalline ZnO and In₂O₃ were 5.3% from measured ones in r²SCAN (root mean square, with the stretches' anharmonicity taken out), which just misses our bar of 5%. This defect's two were 8% low and 5% high. HSE06's gap of amorphous InGaZnO₄ is 21% under measured ones, and DD-PBE0's and HISS's are 8 to 9% over.", "cell": {"atoms": "In24 Ga36 Zn12 O102", "side_Å": 12.98, "film's_density_g/cm³": 5.81}, "site": "cell 7, site 98 (InGa2Zn), an O that was chosen at random, apart from its cell's others", "that_O_in_the_perfect_film": {"its_metals_(and_how_many_O_each_has)": "Ga at 1.88 Å (4 O), Ga at 1.95 Å (4 O), Zn at 2.06 Å (4 O), In at 2.54 Å (6 O)", "Bader_charge_e": -1.33, "electron's_potential_energy_over_the_mean_at_O_eV": -0.48, "atoms_within_3.5_Å_xyz": "O 0.00 0.00 0.00; Ga 1.49 -0.56 1.01; Ga -0.62 -0.96 -1.58; Zn -1.66 -0.40 1.15; In -0.14 2.13 -1.36; O -1.16 0.61 -2.39; O 0.76 -1.00 2.63; O -2.06 -1.87 -0.90; O 0.87 -1.25 -2.56; O 2.72 -1.48 0.04; O 2.36 0.87 1.91; O -1.93 0.98 2.51; O -3.34 0.38 0.18; O 1.53 3.01 -0.33; O -1.37 3.14 -0.01"}, "cell's_gap_eV": {"r²SCAN": 1.61, "HSE06": 2.69, "DD-PBE0": 3.7, "HISS": 3.66, "HSE06, relaxed": 2.75}, "calculated_static_permittivity_in_the_correction": 12.9, "charges": [{"charge": "+1", "starting_structures": "28", "hydrogen_is": "H on metal", "hydrogen": [{"nearest_O_Å": 2.629, "its_metals": "Ga at 1.65 Å (3 O), In at 2.07 Å (5 O)", "Bader_charge_e": -0.48}], "from_the_chosen_site_Å": 1.19, "film's_change": {"furthest_move": "Ga by 1.19 Å", "move_over_0.5_Å": "1 Ga and 2 O", "bonds_broken": "1 In–O and 1 Ga–O", "bonds_made": "2 In–O, 1 Ga–O and 1 Zn–O"}, "atoms_within_3.5_Å_xyz": "H 0.00 0.00 0.00; Ga 0.58 -0.84 1.30; In -1.05 1.54 -0.90; O 0.61 2.55 0.14; O 1.66 -2.04 0.48; O -0.82 -0.81 2.44; Zn 1.53 -1.95 -1.39; O -0.31 -1.76 -2.27; O -2.26 0.02 -1.81; O 1.53 0.36 2.48; Ga 1.78 1.91 1.46; O 0.46 1.74 -2.47; O 2.34 -0.22 -2.16; O -2.34 2.28 0.53; Zn -2.70 -0.75 1.94; O 3.14 1.28 0.44; In 2.46 1.85 -1.51; Ga -2.14 -1.84 -2.00; In 0.58 -0.22 -3.41", "H's_wavenumbers_cm⁻¹": [1642, 765, 629], "formation_energy_eV": {"r²SCAN": 3.62, "HSE06": 3.7, "DD-PBE0": 4.15, "HISS": 4.29, "HSE06, relaxed": 3.78}, "of_which_the_images'_correction_in_r²SCAN_eV": 0.09, "a_lower_form_one_hop_away": {"hop": "from H on metal to a hydroxyl", "barrier_in_r²SCAN_eV": 1.6, "formation_energy_eV": {"r²SCAN": 3.45, "HSE06": 3.49, "DD-PBE0": 3.99, "HISS": 4.29, "HSE06, relaxed": 3.57}}, "to_add_for_a_free_energy_eV": {"for its O, against 0.2 bar of O₂": {"100 °C": -0.39}, "for its H, against 0.05 bar of H₂": {"100 °C": 0.3}, "note": "Those two gases can't be in equilibrium together. In H₂, water sets a far lower potential for O, which wasn't calculated."}}, {"charge": "0", "starting_structures": "11, of which 8 gave electrons to the conduction band", "hydrogen_is": "H on metal", "hydrogen": [{"nearest_O_Å": 2.426, "its_metals": "Ga at 1.67 Å (4 O)", "Bader_charge_e": -0.5}], "trapped_electrons": {"of_the_highest_filled_level": "Ga with 3 O has 23% (and gains 0.41 e), Zn with 4 O has 12% (and gains 0.14 e)", "closest_of_those_metals": "Ga–Zn at 2.98 Å, against 2.97 in the perfect film"}, "from_the_chosen_site_Å": 1.62, "film's_change": {"furthest_move": "O by 0.85 Å", "move_over_0.5_Å": "5 O, 1 Zn and 2 Ga", "bonds_broken": "1 In–O, 2 Ga–O and 1 Zn–O", "bonds_made": "3 In–O, 1 Ga–O and 2 Zn–O"}, "trapped_electrons'_Kohn–Sham_level_eV": {"r²SCAN": 0.11, "HSE06": -0.28, "DD-PBE0": -1.13, "HISS": -0.72, "HSE06, relaxed": -0.72}, "formation_energy_eV": {"r²SCAN": 5.0, "HSE06": 4.86, "DD-PBE0": 4.89, "HISS": 5.15, "HSE06, relaxed": 4.86}}, {"charge": "−1", "starting_structures": "74, of which 37 gave electrons to the conduction band, 2 went to another place or bonding and 2 trapped their charge elsewhere in the film", "hydrogen_is": "H on metal", "hydrogen": [{"nearest_O_Å": 2.544, "its_metals": "Ga at 1.67 Å (3 O), Zn at 1.69 Å (3 O)", "Bader_charge_e": -0.46}], "trapped_electrons": {"of_the_highest_filled_level": "Ga with 3 O has 20% (and gains 0.59 e), Ga with 3 O has 20% (and gains 0.60 e)", "closest_of_those_metals": "Ga–Ga at 2.63 Å, against 3.33 in the perfect film"}, "from_the_chosen_site_Å": 1.22, "film's_change": {"furthest_move": "O by 3.58 Å", "move_over_0.5_Å": "4 O and 1 Zn", "bonds_broken": "1 In–O, 3 Ga–O and 1 Zn–O", "bonds_made": "5 In–O, 3 Ga–O and 1 Zn–O"}, "atoms_within_3.5_Å_xyz": "H 0.00 0.00 0.00; Ga -0.59 0.17 -1.55; Zn -0.73 0.46 1.46; Ga 2.12 0.74 0.96; O -2.17 -0.72 -1.12; O 1.25 2.22 0.22; O 1.04 0.25 2.39; O 0.95 0.13 -2.58; O -1.14 1.91 -1.84; O 1.02 -2.37 1.38; O -1.43 -1.13 2.37; O 3.05 -0.34 -0.12; O -1.75 1.98 2.06", "H's_wavenumbers_cm⁻¹": [1694, 1004, 687], "trapped_electrons'_Kohn–Sham_level_eV": {"r²SCAN": -1.06, "HSE06": -1.75, "DD-PBE0": -2.67, "HISS": -2.41, "HSE06, relaxed": -1.83}, "formation_energy_eV": {"r²SCAN": 4.62, "HSE06": 4.38, "DD-PBE0": 4.0, "HISS": 4.41, "HSE06, relaxed": 4.34}, "of_which_the_images'_correction_in_r²SCAN_eV": 0.07, "to_add_for_a_free_energy_eV": {"for its O, against 0.2 bar of O₂": {"100 °C": -0.39}, "for its H, against 0.05 bar of H₂": {"100 °C": 0.33}, "note": "Those two gases can't be in equilibrium together. In H₂, water sets a far lower potential for O, which wasn't calculated."}}], "level_(+1/−1)_from_the_conduction_edge_eV": {"r²SCAN": 0.5, "HSE06": 0.34, "DD-PBE0": -0.07, "HISS": 0.06, "HSE06, relaxed": 0.28}, "that_level_with_the_lower_forms_one_hop_away_eV": {"r²SCAN": 0.58, "HSE06": 0.44, "DD-PBE0": 0.01, "HISS": 0.06, "HSE06, relaxed": 0.38}, "stable_charge_at_the_conduction_edge,_before_any_hop": {"r²SCAN": "+1", "HSE06": "+1", "DD-PBE0": "−1", "HISS": "+1", "HSE06, relaxed": "+1"}, "those_methods_agree_on_it": false, "notes": ["At charge +1, the film doesn't go back once the defect is undone, but in r²SCAN stays 0.17 eV over where it began.", "At charge 0, in r²SCAN and HSE06, the highest filled level lies over the conduction edge or within 0.6 eV of it, so in a larger cell the band may take its electrons.", "At charge −1, the film doesn't go back once the defect is undone, but in r²SCAN stays 0.95 eV over where it began.", "In DD-PBE0, the other charge is the stable one after that hop.", "HSE06's relaxation of the perfect film moved an atom by 0.5 Å, so its formation energies may include a change of the film's own."], "note_on_the_runs": "A run of rough relaxations has up to four, with the time of all and the steps of the longest.", "run_times": ["rough r²SCAN relaxations of a search, in our DFT code, 5 runs (174 atoms): 103 to 343 s each on 8 vCPUs (AMD EPYC, Intel Xeon).", "relaxations with a learned potential, and not DFT, 2 runs (174 atoms): 6 to 7 s each on one shared H100.", "rough r²SCAN relaxations of a search, in our DFT code, 55 runs (174 atoms): 117 to 4,011 s each on 4 vCPUs (AMD EPYC, Intel Xeon).", "r²SCAN relaxation and single point, in our DFT code, 5 runs (174 atoms): 162 to 711 s each on 8 vCPUs (AMD EPYC, AMD EPYC 9755, Intel Xeon).", "single points in HSE06, DD-PBE0, HISS, with the search for lower states, in our DFT code, 3 runs (174 atoms): 43 to 118 s each on one H100.", "HSE06 relaxation and single point, in our DFT code, 3 runs (174 atoms): 27 to 52 s each on one H100.", "r²SCAN force constants by finite differences, in our DFT code, 3 runs (174 atoms): 172 to 382 s each on 8 vCPUs (AMD EPYC).", "the molecule O₂ in each method, in our DFT code (2 atoms): 42 s on one H200.", "the molecule H₂ in each method, in our DFT code (2 atoms): 59 s on one H200.", "rough r²SCAN relaxations of a search, in our DFT code (174 atoms): 10 s on one H200.", "r²SCAN relaxation and single point, in our DFT code (174 atoms): 14 s on one H200.", "single points in HSE06, DD-PBE0, HISS, with the search for lower states, in our DFT code (174 atoms): 54 s on one H200.", "HSE06 relaxation and single point, in our DFT code (174 atoms): 26 s on one H200.", "single points in r²SCAN, HSE06, DD-PBE0, HISS, with the search for lower states, in our DFT code (174 atoms): 125 s on one H200.", "single points in HSE06, with the search for lower states, in our DFT code (174 atoms): 35 s on one H200."]}